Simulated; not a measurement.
{"formula": "La5Bi3", "space_group": "P6_3/mcm", "property": "vacancy", "of": {"defect": "La vacancy", "charge": 0}, "method": {"name": "r²SCAN+rVV10 supercell, relaxed in a fixed cell", "program": "dft", "known_error": "In 25 pure metals the vacancy's energy was 0.3 eV from the measured one on average and up to 1.1 eV off; no alloy or metallic compound was checked, and of magnetic compounds only two oxides, whose O vacancies were 0.3 and 0.9 eV too high."}, "notes": ["An element's sites are numbered in the order in which the structure lists them.", "The values leave out spin–orbit coupling."], "caution": "The crystal's structure or ground state is in some doubt; see the notes after the results.", "values": {"formation_energy_with_its_atom_put_in_its_element_eV": null, "element_as": null, "change_of_net_moment_muB": null}, "structure": {"cell": {"a": 9.688, "c": 6.7}, "sites": [["La", "4d", "1/3", "2/3", 0], ["La", "6g", 0.2522, 0, 0.25], ["Bi", "6g", 0.6156, 0, 0.25]], "relaxed_in": "r²SCAN+rVV10", "starting_structure": "a calculated one from the Materials Project"}, "ground_state": {"method": "r²SCAN+rVV10", "program": "dft", "energy_above_hull_meV_per_atom": 12, "magnetic_order": "ferromagnetic", "kind_of_order_is_decided_in_this_method": false}, "notes_on_the_results": {"notes": ["Its energy isn't settled. It changes the moments of atoms over 5.6 Å away by up to 0.5 μB, so the supercell has left the crystal's magnetic state. In a supercell of 48 atoms that repeats every 9.7 Å, the calculation gave 1.38 eV for the vacancy on La1, against double hcp La (space group P6_3/mmc). The cell's net moment changed by −3.36 μB. A lone vacancy's energy in this crystal may be very different, so nothing here counts as a value. A learned potential (PET-OMat) gave DFT its first guess.", "The remaining notes are on the crystal's structure and ground state.", "Learned potentials relaxed some other structures of this formula and put them higher, and DFT didn't calculate them, so one may still be lower.", "The magnetic order is undecided, since the lowest states are too close to rank with confidence. DFT often gives a metal weak moments that the real one lacks, so this one's may not be real."]}, "run_times": {"this_property": ["The learned potential PET-OMat, relaxations of a supercell with a vacancy (47 atoms, 2 defect positions): 25 s on 16 vCPUs (Intel Xeon).", "r²SCAN+rVV10 relaxation in a fixed cell, 4 runs (18 k-points, spin-polarised): from 3.1 min (48 atoms, 4 steps) to 6.5 min (47 atoms, 5 steps) on 16 vCPUs (Intel Xeon), summing to 19 min.", "r²SCAN+rVV10 single point, 4 runs (spin-polarised): from 90 s (16 atoms, 324 k-points) to 9.9 min (47 atoms, 108 k-points) on 16 vCPUs, summing to 19 min.", "r²SCAN+rVV10 single point, 2 runs (16 atoms, 54 k-points, spin-polarised): 90 s to 2.1 min each on 4 vCPUs (Intel Xeon).", "Together these used 11 vCPU-hours.", "Its runs, timed or not, include those on the perfect crystal, but not any shared ones behind its element's energy."]}}